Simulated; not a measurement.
{"formula": "Y3MgSc3S8", "space_group": "R-3m", "property": "band gap", "method": {"name": "HSE06, without phonons or spin–orbit coupling", "program": "dft", "known_error": "In our tests HSE06 closed several narrow gaps, of up to 0.3 eV, and an optical one of 0.75 eV. A zero can also be false where the real crystal has a lower symmetry."}, "notes": ["The calculation keeps the crystal's symmetry, so it could miss a gap that needs orbitals or charges to order, or atoms to pair."], "structure": {"cell": {"a": 7.533, "c": 18.668}, "sites": [["Y", "9d", 0.5, 0, 0.5], ["Mg", "3a", 0, 0, 0], ["Sc", "9e", 0.5, 0, 0], ["S", "6c", 0, 0, 0.2552], ["S", "18h", 0.1661, 0.8339, 0.0779]], "relaxed_in": "r²SCAN", "starting_structure": "a calculated one from the Alexandria database"}, "values": {"band_gap_eV": 0.0}, "ground_state": {"method": "r²SCAN", "program": "dft", "energy_above_hull_meV_per_atom": 17, "band_gap_eV": 0.0, "magnetic_order": "none"}, "run_times": {"this_property": ["HSE06 single point with band energies (15 atoms, 4×4×4 k-mesh, bands at 4 k-points): 41 s on 16 vCPUs (AMD EPYC)."]}}